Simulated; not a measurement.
{"material": "MoN on Cd₂SeTe(110)", "family": "semiconductors under one contact", "design": {"semiconductor": "Cd2SeTe", "face": "(110)", "contact": "MoN"}, "name": "MoN on Cd₂SeTe(110)", "semiconductor": "Cd2SeTe", "semiconductor_face": "(110)", "contact": "MoN", "contact_structure": "rock salt", "contact_space_group": "Fm-3m", "spin": "none, so any magnetic order is left out", "terminating_element": null, "segregated_element": null, "method": "Periodic cells of alternating semiconductor and contact, each with two interfaces and its own orientation of the contact, which takes the strain. The learned potential PET-MAD chose each cell's endings and arrangement. Our DFT code then relaxed all but the semiconductor's middle in r²SCAN (PAW, 480 eV). A barrier joins r²SCAN's Fermi level to the bulk's HSE06 band edges through the electrostatic potential in that middle, with spin–orbit coupling in the valence edge. It and the interface energy are means of the cell's two interfaces. The interface energy is against the bulk semiconductor and a bulk supercell of the strained contact that is free to distort, at the chemical potentials given, which are in the middle of any range that is left free, and against the pure element for any added atoms. That supercell has the area in which the cell was searched, and is at least 8 Å thick. The interface energy with no reservoir has each cell at the potentials that favour it least, of those that the two crystals allow with the difference between the two mixed elements held as given. A relaxation has settled once its forces are under 0.12 eV/Å and the next step promises under 0.03 eV, or once they are under 0.35 eV/Å and two steps have gained under 0.03 eV.", "check_against_measurements": {"summary": "The calculated electron barriers were compared with 84 published values, for cleanly laid metals and a few silicides on 16 semiconductors, and their difference between two semiconductors under one contact was 0.42 eV off (root mean square), or 0.38 eV without two partly finished cases. Diamond, SiC, GaN and ZnO were then set aside, as their barriers had been 0.6 to 1.2 eV off in separate checks of changing the contact, and on the other eleven it was 0.30 eV off, against 0.58 eV for predicting none, with barriers that were 0.16 eV too low on average, and nearly 0.4 eV on ZnS, ZnTe and CdTe. The difference between two contacts on one III–V crystal was worse than predicting none, and so was that between two nitrides or other such compounds on Si or Ge. On Ge, counting a later comparison, six of the seven contacts that were calculated under 0.35 eV measure 0.49 to 0.60. The ordered alloys, InAs, GaSb, AlSb, AlP, BP, BAs, BeTe, CdSe, the polar faces of CdS, compound contacts on any of these but Si and Ge, hole barriers, interface energies and the effect of changing the face are unchecked.", "properties": {"electron barrier": {"bar": "missed, with an error in a change of 0.42 eV, against a bar of 0.40 and 1.50 for predicting no change, once two partly finished cases are counted", "least_change_taken_as_resolved": "0.45 eV"}}, "failed": {"a barrier's change between two contacts on one III–V crystal": "an error in a change of 0.22 eV, against a bar of 0.40 and 0.17 for predicting no change", "a barrier's change between two nitrides or other such compounds on Si or Ge": "an error in a change of 0.36 eV, against a bar of 0.40 and 0.26 for predicting no change"}}, "notes": ["every interface is clean and at 0 K; the search lets the outer 3 to 4 Å of each crystal mix, which for a reactive metal can take up most or all of the contact, as that may be only 11 Å thick", "the search is short and can miss the lowest arrangement, and the barriers have no image lowering or band bending", "the k-mesh is shifted to leave out the zone's centre, so states at a band's very edge aren't sampled; a negative barrier means that the Fermi level lies in the band, and its size is rough", "VASP supplied the band edges' small steps from the k-mesh to the true extrema, and the spin–orbit shift", "the two mixed elements' chemical potentials differ as the energies of formation of CdSe and CdTe do, or as nearly as the contact allows", "Cd₂SeTe is an ordered crystal, which stands for the alloy with equal parts", "a parent compound's calculated gap is 0.2 to 0.4 eV too narrow, so this crystal's is probably narrower than the real alloy's"], "caution": "Some of these results are doubtful; see the notes after them.", "electron_barrier_eV": 0.08, "hole_barrier_eV": 1.01, "hse06_band_gap_eV": 1.1, "interface_energy_J_per_m2": 0.76, "interface_energy_with_no_reservoir_J_per_m2": 0.85, "values_are": "means over the cells", "cells_without_a_result": 0, "barrier_standard_error_eV": 0.09, "barrier_standard_error_is": "from the difference between a cell's two interfaces", "chemical_potentials_against_the_elements_eV": {"Cd": -0.55, "Se": -0.95, "Te": -0.55, "Mo": -0.08, "N": -0.08}, "cells": [{"contact_face": "(111)", "contact_strains_percent": [0.9, -5.0], "area_angstrom2": 85.4, "formula": "Cd33Mo57N66Se18Te15", "electron_barrier_eV": 0.11, "hole_barrier_eV": 0.99, "interface_energy_J_per_m2": 0.56, "rough_electron_barriers_at_the_semiconductors_upper_and_lower_faces_from_the_field_in_its_middle_eV": [-0.06, 0.28], "k_mesh": [4, 2, 1], "largest_force_eV_per_angstrom": 0.117, "relaxation_settled": true, "thickest_mixed_layer_angstrom": 0.0, "contact_atoms": 123, "contact_atoms_over_3.6_angstrom_from_the_semiconductors": 95, "structure_from_the_learned_potential": {"lattice_angstrom": [[4.501, 6.324, 0.0], [-9.002, 6.324, 0.0], [-1.89, 4.422, 40.248]], "species": ["N", "N", "N", "N", "N", "N", "N", "N", "N", "N", "N", "Mo", "Mo", "Mo", "Mo", "Mo", "Mo", "Mo", "Mo", "Mo", "N", "N", "N", "N", "N", "N", "N", "N", "N", "N", "N", "Mo", "Mo", "Cd", "Cd", "Cd", "Se", "Se", "Se", "Te", "Te", "Te", "Cd", "Cd", "Cd", "Se", "Cd", "Se", "Cd", "Se", "Cd", "Cd", "Te", "Cd", "Te", "Cd", "Te", "Se", "Cd", "Se", "Cd", "Se", "Cd", "Cd", "Te", "Cd", "Te", "Cd", "Te", "Se", "Cd", "Se", "Cd", "Se", "Cd", "Cd", "Te", "Cd", "Te", "Cd", "Te", "Se", "Cd", "Se", "Cd", "Se", "Cd", "Cd", "Cd", "Cd", "Te", "Te", "Te", "Se", "Se", "Cd", "Se", "Cd", "Cd", "Mo", "Mo", "N", "N", "N", "N", "N", "N", "N", "N", "N", "N", "N", "Mo", "Mo", "Mo", "Mo", "Mo", "Mo", "Mo", "Mo", "Mo", "Mo", "Mo", "N", "N", "N", "N", "N", "N", "N", "N", "N", "N", "N", "Mo", "Mo", "Mo", "Mo", "Mo", "Mo", "Mo", "Mo", "Mo", "Mo", "Mo", "N", "N", "N", "N", "N", "N", "N", "N", "N", "N", "N", "Mo", "Mo", "Mo", "Mo", "Mo", "Mo", "Mo", "Mo", "Mo", "Mo", "Mo", "N", "N", "N", "N", "N", "N", "N", "N", "N", "N", "N", "Mo", "Mo", "Mo", "Mo", "Mo", "Mo", "Mo", "Mo", "Mo", "Mo", "Mo"], "cartesian_positions_angstrom": [[-0.584, 0.431, -16.325], [-4.692, 4.996, -16.227], [-1.669, 5.554, -16.261], [0.252, 3.243, -16.064], [1.21, 6.153, -16.129], [-2.968, 10.757, -16.238], [-6.665, 7.166, -16.055], [-3.929, 7.976, -15.94], [-0.752, 8.176, -16.022], [-2.62, 2.473, -15.896], [-5.709, 9.846, -15.911], [-1.262, 10.033, -15.01], [2.823, 5.408, -14.927], [-2.28, 7.091, -14.921], [-3.03, 4.409, -14.992], [-0.805, 1.83, -14.796], [1.69, 2.371, -14.757], [-8.042, 6.107, -14.831], [0.683, 7.698, -14.316], [-4.382, 9.268, -14.242], [-6.332, 5.354, -13.863], [-4.211, 3.094, -13.813], [-4.571, 11.051, -13.782], [-2.59, 8.922, -13.749], [-1.39, 3.678, -13.824], [1.539, 4.218, -13.723], [-3.542, 5.998, -13.77], [2.33, 7.063, -13.641], [-0.64, 6.505, -13.593], [0.557, 1.312, -13.408], [-5.608, 8.235, -13.192], [-0.144, 4.753, -13.14], [-5.141, 6.338, -12.967], [-0.829, 0.813, -11.679], [-2.456, 9.714, -11.515], [2.31, 3.156, -11.333], [-4.852, 4.936, -10.984], [-4.66, 11.051, -10.757], [-0.132, 4.29, -10.767], [-2.252, 1.625, -9.274], [-2.249, 7.924, -9.248], [-6.882, 7.866, -8.988], [0.044, 6.281, -8.965], [-4.534, 6.374, -8.746], [-0.152, -0.116, -8.507], [-4.474, 4.682, -6.714], [-2.179, 9.461, -6.868], [-4.485, 10.872, -6.539], [2.173, 3.25, -6.767], [-0.027, 4.771, -6.748], [-2.208, 3.216, -6.836], [-4.501, 6.213, -4.5], [-2.25, 7.905, -4.5], [-4.501, 12.537, -4.5], [-6.751, 7.905, -4.5], [0.0, 6.213, -4.5], [2.25, 7.905, -4.5], [-4.501, 4.744, -2.25], [-2.25, 9.598, -2.25], [-4.501, 11.068, -2.25], [2.25, 3.273, -2.25], [0.0, 4.744, -2.25], [-2.25, 3.273, -2.25], [-4.501, 6.213, 0.0], [-2.25, 7.905, 0.0], [-4.501, 12.537, 0.0], [-6.751, 7.905, 0.0], [0.0, 6.213, 0.0], [2.25, 7.905, 0.0], [-4.501, 4.744, 2.25], [-2.25, 9.598, 2.25], [-4.501, 11.068, 2.25], [2.25, 3.273, 2.25], [0.0, 4.744, 2.25], [-2.25, 3.273, 2.25], [-4.501, 6.213, 4.5], [-2.25, 7.905, 4.5], [-4.501, 12.537, 4.5], [-6.751, 7.905, 4.5], [0.0, 6.213, 4.5], [2.25, 7.905, 4.5], [-4.519, 4.706, 6.692], [-2.228, 9.503, 6.81], [-4.471, 10.986, 6.664], [2.261, 3.207, 6.808], [-0.01, 4.679, 6.681], [-2.27, 3.23, 6.827], [-4.606, 6.345, 8.787], [-0.004, 6.196, 8.84], [-8.992, 6.194, 8.79], [-2.256, 1.518, 9.127], [-2.277, 7.86, 9.124], [-6.803, 8.004, 9.171], [-4.38, 4.38, 10.617], [-0.125, 4.508, 10.921], [-2.429, 9.988, 10.989], [-4.531, 11.413, 11.162], [2.403, 3.458, 11.428], [-1.593, 2.156, 11.786], [-4.051, 5.33, 12.838], [-0.921, 5.906, 12.894], [-4.388, 7.122, 13.536], [-3.05, 1.954, 13.618], [-1.415, 7.66, 13.639], [-6.386, 9.426, 13.656], [-2.326, 4.808, 13.674], [-0.278, 2.414, 13.708], [-5.24, 4.227, 13.8], [0.646, 5.411, 13.834], [-3.512, 9.94, 13.936], [-7.267, 6.537, 14.018], [3.418, 5.962, 14.083], [-3.966, 11.62, 14.685], [-4.864, 8.656, 14.779], [-1.812, 9.242, 14.801], [2.104, 4.639, 14.86], [-3.52, 3.489, 14.883], [1.352, 2.047, 14.913], [-1.576, 1.47, 14.954], [-2.79, 6.634, 14.893], [0.259, 7.226, 14.94], [-0.602, 4.038, 14.913], [-5.567, 6.021, 14.94], [-1.082, 5.984, 16.355], [-1.933, 3.108, 16.324], [-3.147, 8.209, 16.266], [-0.229, 8.781, 16.343], [-3.935, 5.356, 16.352], [-6.039, 7.63, 16.332], [-5.237, 10.421, 16.239], [0.898, 3.631, 16.346], [1.752, 6.537, 16.406], [-6.726, 4.734, 16.282], [0.109, 0.805, 16.434], [-1.89, 9.373, 17.587], [-2.713, 6.486, 17.639], [-3.566, 3.702, 17.664], [-3.915, 11.595, 17.477], [-4.79, 8.802, 17.572], [-5.585, 5.894, 17.655], [-1.519, 1.374, 17.686], [2.167, 4.825, 17.597], [1.351, 1.941, 17.672], [0.166, 7.091, 17.718], [-0.689, 4.305, 17.669], [-0.25, 8.887, 19.01], [-1.106, 6.022, 19.037], [-1.946, 3.122, 18.921], [-6.909, 4.704, 18.876], [-3.136, 8.163, 18.779], [-4.008, 5.432, 19.075], [0.028, 1.149, 19.136], [-5.205, 10.587, 18.735], [-5.992, 7.684, 18.984], [1.76, 6.562, 19.104], [0.979, 3.736, 19.025], [-3.414, 10.149, 20.646], [-4.27, 7.436, 20.377], [-5.342, 4.281, 20.419], [3.617, 5.825, 20.159], [-6.138, 9.44, 20.242], [-7.39, 6.44, 20.116], [-2.927, 2.164, 20.491], [0.486, 5.356, 20.522], [-0.349, 2.721, 20.44], [-1.658, 7.938, 20.272], [-2.2, 4.713, 20.347], [-1.872, 9.233, 21.838], [-2.667, 6.517, 21.515], [-3.712, 3.737, 21.629], [-3.992, 11.851, 21.712], [-4.862, 8.984, 21.78], [-5.726, 6.197, 21.39], [-1.442, 1.256, 21.672], [2.313, 4.815, 21.436], [1.395, 1.993, 21.501], [0.084, 7.242, 21.447], [-0.902, 4.32, 21.862], [-5.285, 10.696, 23.112], [-6.025, 7.629, 23.042], [-6.658, 4.803, 22.818], [1.633, 6.338, 22.857], [0.926, 3.77, 22.745], [0.124, 0.662, 23.176], [-0.19, 8.787, 23.124], [-0.951, 6.154, 22.958], [-2.151, 3.0, 23.02], [-3.324, 8.07, 22.964], [-4.17, 5.549, 22.767]]}, "structure_relaxed_in_r2scan": {"lattice_angstrom": [[4.501, 6.324, 0.0], [-9.002, 6.324, 0.0], [-2.02, 4.318, 40.316]], "species": ["N", "N", "N", "N", "N", "N", "N", "N", "N", "N", "N", "Mo", "Mo", "Mo", "Mo", "Mo", "Mo", "Mo", "Mo", "Mo", "N", "N", "N", "N", "N", "N", "N", "N", "N", "N", "N", "Mo", "Mo", "Cd", "Cd", "Cd", "Se", "Se", "Se", "Te", "Te", "Te", "Cd", "Cd", "Cd", "Se", "Cd", "Se", "Cd", "Se", "Cd", "Cd", "Te", "Cd", "Te", "Cd", "Te", "Se", "Cd", "Se", "Cd", "Se", "Cd", "Cd", "Te", "Cd", "Te", "Cd", "Te", "Se", "Cd", "Se", "Cd", "Se", "Cd", "Cd", "Te", "Cd", "Te", "Cd", "Te", "Se", "Cd", "Se", "Cd", "Se", "Cd", "Cd", "Cd", "Cd", "Te", "Te", "Te", "Se", "Se", "Cd", "Se", "Cd", "Cd", "Mo", "Mo", "N", "N", "N", "N", "N", "N", "N", "N", "N", "N", "N", "Mo", "Mo", "Mo", "Mo", "Mo", "Mo", "Mo", "Mo", "Mo", "Mo", "Mo", "N", "N", "N", "N", "N", "N", "N", "N", "N", "N", "N", "Mo", "Mo", "Mo", "Mo", "Mo", "Mo", "Mo", "Mo", "Mo", "Mo", "Mo", "N", "N", "N", "N", "N", "N", "N", "N", "N", "N", "N", "Mo", "Mo", "Mo", "Mo", "Mo", "Mo", "Mo", "Mo", "Mo", "Mo", "Mo", "N", "N", "N", "N", "N", "N", "N", "N", "N", "N", "N", "Mo", "Mo", "Mo", "Mo", "Mo", "Mo", "Mo", "Mo", "Mo", "Mo", "Mo"], "cartesian_positions_angstrom": [[-0.516, 0.495, -16.265], [-4.556, 5.112, -16.292], [-1.582, 5.532, -16.215], [0.46, 3.351, -15.888], [1.276, 6.174, -16.145], [-2.8, 10.81, -16.244], [-6.685, 7.325, -16.085], [-3.8, 8.008, -16.023], [-0.489, 8.176, -15.772], [-2.533, 2.509, -15.872], [-5.589, 9.889, -15.891], [-1.129, 10.104, -15.062], [2.892, 5.468, -14.897], [-2.196, 7.13, -14.932], [-2.97, 4.473, -14.948], [-0.722, 1.877, -14.768], [1.784, 2.391, -14.649], [-7.962, 6.188, -14.814], [0.711, 7.835, -14.168], [-4.327, 9.322, -14.292], [-6.207, 5.466, -13.894], [-4.091, 3.227, -13.685], [-4.424, 11.06, -13.779], [-2.505, 9.025, -13.836], [-1.283, 3.75, -13.796], [1.602, 4.312, -13.662], [-3.48, 6.11, -13.746], [2.422, 7.1, -13.64], [-0.58, 6.606, -13.464], [0.63, 1.326, -13.347], [-5.547, 8.328, -13.163], [-0.07, 4.841, -13.078], [-5.066, 6.442, -12.955], [-0.782, 0.762, -11.699], [-2.379, 9.759, -11.592], [2.325, 3.256, -11.318], [-4.779, 4.935, -10.988], [-4.587, 11.049, -10.701], [-0.142, 4.26, -10.697], [-2.234, 1.589, -9.242], [-2.255, 7.939, -9.261], [-6.84, 7.876, -8.971], [0.03, 6.288, -8.951], [-4.523, 6.336, -8.744], [-0.1, -0.1, -8.477], [-4.467, 4.671, -6.694], [-2.179, 9.468, -6.886], [-4.478, 10.868, -6.518], [2.173, 3.269, -6.774], [-0.034, 4.768, -6.732], [-2.206, 3.206, -6.855], [-4.501, 6.213, -4.5], [-2.25, 7.905, -4.5], [-4.501, 12.537, -4.5], [-6.751, 7.905, -4.5], [0.0, 6.213, -4.5], [2.25, 7.905, -4.5], [-4.501, 4.744, -2.25], [-2.25, 9.598, -2.25], [-4.501, 11.068, -2.25], [2.25, 3.273, -2.25], [0.0, 4.744, -2.25], [-2.25, 3.273, -2.25], [-4.501, 6.213, 0.0], [-2.25, 7.905, 0.0], [-4.501, 12.537, 0.0], [-6.751, 7.905, 0.0], [0.0, 6.213, 0.0], [2.25, 7.905, 0.0], [-4.501, 4.744, 2.25], [-2.25, 9.598, 2.25], [-4.501, 11.068, 2.25], [2.25, 3.273, 2.25], [0.0, 4.744, 2.25], [-2.25, 3.273, 2.25], [-4.501, 6.213, 4.5], [-2.25, 7.905, 4.5], [-4.501, 12.537, 4.5], [-6.751, 7.905, 4.5], [0.0, 6.213, 4.5], [2.25, 7.905, 4.5], [-4.497, 4.684, 6.661], [-2.234, 9.532, 6.784], [-4.483, 11.001, 6.672], [2.252, 3.219, 6.807], [0.005, 4.71, 6.704], [-2.229, 3.237, 6.826], [-4.588, 6.384, 8.686], [0.034, 6.188, 8.908], [-9.03, 6.202, 8.81], [-2.254, 1.57, 9.182], [-2.26, 7.864, 9.065], [-6.805, 7.98, 9.146], [-4.463, 4.455, 10.569], [-0.086, 4.482, 10.94], [-2.468, 10.012, 10.874], [-4.572, 11.393, 11.19], [2.372, 3.412, 11.456], [-1.535, 1.919, 11.911], [-4.045, 5.152, 12.88], [-0.903, 5.72, 13.005], [-4.363, 6.937, 13.565], [-3.056, 1.683, 13.672], [-1.41, 7.458, 13.627], [-6.439, 9.187, 13.615], [-2.319, 4.573, 13.665], [-0.3, 2.204, 13.76], [-5.251, 4.008, 13.795], [0.677, 5.194, 13.917], [-3.51, 9.661, 14.108], [-7.222, 6.357, 14.149], [3.427, 5.776, 14.229], [-3.947, 11.412, 14.664], [-4.978, 8.426, 14.74], [-1.73, 8.95, 14.815], [2.102, 4.362, 14.9], [-3.472, 3.193, 14.905], [1.326, 1.9, 14.991], [-1.592, 1.308, 15.123], [-2.797, 6.368, 14.931], [0.318, 7.007, 15.061], [-0.627, 3.775, 14.946], [-5.48, 5.727, 14.98], [-1.05, 5.838, 16.521], [-1.964, 3.019, 16.438], [-3.063, 7.969, 16.337], [-0.226, 8.643, 16.416], [-3.915, 5.189, 16.436], [-6.03, 7.487, 16.335], [-5.238, 10.248, 16.283], [0.865, 3.52, 16.43], [1.745, 6.384, 16.636], [-6.683, 4.545, 16.349], [0.055, 0.744, 16.648], [-1.881, 9.225, 17.626], [-2.704, 6.372, 17.722], [-3.572, 3.58, 17.75], [-3.87, 11.396, 17.491], [-4.743, 8.601, 17.535], [-5.58, 5.77, 17.638], [-1.58, 1.3, 17.869], [2.29, 4.551, 17.648], [1.274, 1.892, 17.813], [0.115, 6.981, 17.87], [-0.674, 4.183, 17.777], [-0.361, 8.783, 19.051], [-1.158, 5.863, 19.143], [-1.97, 3.108, 19.055], [-6.828, 4.663, 18.901], [-3.14, 8.065, 18.843], [-4.067, 5.373, 19.074], [-0.004, 1.139, 19.286], [-5.071, 10.308, 18.824], [-6.031, 7.688, 19.014], [1.692, 6.745, 19.358], [0.987, 3.704, 19.119], [-3.662, 9.959, 20.545], [-4.411, 7.396, 20.383], [-5.204, 4.217, 20.531], [3.479, 5.694, 20.024], [-6.211, 9.333, 20.41], [-7.466, 6.294, 20.036], [-2.992, 2.066, 20.638], [0.487, 5.277, 20.664], [-0.376, 2.711, 20.615], [-1.771, 7.979, 20.434], [-2.6, 4.597, 20.43], [-2.057, 9.37, 21.888], [-2.834, 6.511, 21.59], [-3.764, 3.644, 21.878], [-4.054, 11.755, 21.589], [-4.802, 8.82, 21.878], [-5.821, 6.082, 21.444], [-1.464, 1.31, 21.872], [2.312, 4.891, 21.541], [1.359, 1.95, 21.645], [-0.027, 7.181, 21.511], [-1.002, 4.386, 21.838], [-5.19, 10.7, 23.163], [-6.104, 7.608, 23.187], [-6.797, 4.852, 22.979], [1.517, 6.31, 22.919], [0.834, 3.711, 22.76], [0.14, 0.546, 23.1], [-0.23, 8.7, 23.286], [-1.172, 6.19, 22.968], [-2.172, 2.901, 23.107], [-3.214, 7.924, 23.178], [-4.294, 5.462, 22.857]]}}, {"contact_face": "(111)", "contact_strains_percent": [1.4, -5.5], "area_angstrom2": 85.4, "formula": "Cd32Mo56N66Se16Te16", "electron_barrier_eV": 0.09, "hole_barrier_eV": 1.01, "interface_energy_J_per_m2": 0.55, "rough_electron_barriers_at_the_semiconductors_upper_and_lower_faces_from_the_field_in_its_middle_eV": [0.23, -0.05], "k_mesh": [4, 2, 1], "largest_force_eV_per_angstrom": 0.156, "relaxation_settled": true, "thickest_mixed_layer_angstrom": 0.0, "contact_atoms": 122, "contact_atoms_over_3.6_angstrom_from_the_semiconductors": 97, "structure_from_the_learned_potential": {"lattice_angstrom": [[4.501, 6.324, 0.0], [-9.002, 6.324, 0.0], [2.97, 2.417, 39.775]], "species": ["N", "N", "N", "N", "N", "N", "N", "N", "N", "N", "N", "Mo", "Mo", "Mo", "Mo", "Mo", "Mo", "Mo", "Mo", "Mo", "N", "N", "N", "N", "N", "N", "N", "N", "N", "N", "N", "Mo", "Mo", "Cd", "Cd", "Se", "Se", "Te", "Te", "Te", "Cd", "Cd", "Cd", "Se", "Cd", "Se", "Cd", "Se", "Cd", "Cd", "Te", "Cd", "Te", "Cd", "Te", "Se", "Cd", "Se", "Cd", "Se", "Cd", "Cd", "Te", "Cd", "Te", "Cd", "Te", "Se", "Cd", "Se", "Cd", "Se", "Cd", "Cd", "Te", "Cd", "Te", "Cd", "Te", "Se", "Cd", "Se", "Cd", "Se", "Cd", "Cd", "Cd", "Se", "Cd", "Te", "Te", "Te", "Se", "Te", "Cd", "Cd", "Cd", "Mo", "Mo", "N", "N", "N", "N", "N", "N", "N", "N", "N", "N", "N", "Mo", "Mo", "Mo", "Mo", "Mo", "Mo", "Mo", "Mo", "Mo", "Mo", "N", "N", "N", "N", "N", "N", "N", "N", "N", "N", "N", "Mo", "Mo", "Mo", "Mo", "Mo", "Mo", "Mo", "Mo", "Mo", "Mo", "Mo", "N", "N", "N", "N", "N", "N", "N", "N", "N", "N", "N", "Mo", "Mo", "Mo", "Mo", "Mo", "Mo", "Mo", "Mo", "Mo", "Mo", "Mo", "N", "N", "N", "N", "N", "N", "N", "N", "N", "N", "N", "Mo", "Mo", "Mo", "Mo", "Mo", "Mo", "Mo", "Mo", "Mo", "Mo", "Mo"], "cartesian_positions_angstrom": [[3.537, 5.613, -16.155], [0.741, 3.922, -15.959], [-2.522, 10.857, -15.751], [-7.569, 7.293, -15.912], [-2.216, 7.819, -16.076], [0.531, 6.874, -16.036], [-1.828, 5.237, -15.956], [-5.249, 9.044, -15.993], [-4.54, 3.338, -15.913], [-4.76, 6.303, -16.03], [-1.322, 2.081, -15.955], [-2.596, 3.585, -14.826], [-3.446, 9.187, -14.945], [2.636, 4.178, -14.802], [2.316, 6.757, -14.821], [0.607, 2.326, -14.692], [-5.46, 4.335, -14.298], [-3.055, 6.343, -14.629], [-5.956, 7.383, -14.364], [-0.408, 8.077, -14.381], [-4.537, 10.572, -13.842], [-0.834, 3.642, -13.714], [-3.774, 4.891, -13.608], [1.259, 8.234, -13.714], [-4.172, 7.733, -13.585], [-0.408, 0.776, -13.615], [1.532, 5.391, -13.584], [-6.828, 8.92, -13.426], [-1.329, 6.56, -13.415], [-1.828, 9.23, -13.415], [-6.575, 5.909, -13.3], [-3.946, 12.03, -12.998], [-0.218, 5.136, -12.951], [-3.209, 8.653, -11.669], [2.23, 3.293, -11.291], [-4.502, 11.014, -10.796], [-0.096, 4.446, -10.626], [-2.261, 1.845, -9.359], [-2.174, 7.876, -9.17], [-6.722, 7.831, -9.072], [0.276, 6.347, -8.792], [-0.196, 0.14, -8.698], [-4.408, 6.519, -8.304], [-4.489, 4.578, -6.628], [-2.322, 9.558, -6.822], [-4.541, 11.045, -6.715], [2.21, 3.229, -6.788], [-0.004, 4.725, -6.702], [-2.171, 3.095, -6.879], [-4.501, 6.213, -4.5], [-2.25, 7.905, -4.5], [-4.501, 12.537, -4.5], [-6.751, 7.905, -4.5], [0.0, 6.213, -4.5], [2.25, 7.905, -4.5], [-4.501, 4.744, -2.25], [-2.25, 9.598, -2.25], [-4.501, 11.068, -2.25], [2.25, 3.273, -2.25], [0.0, 4.744, -2.25], [-2.25, 3.273, -2.25], [-4.501, 6.213, 0.0], [-2.25, 7.905, 0.0], [-4.501, 12.537, 0.0], [-6.751, 7.905, 0.0], [0.0, 6.213, 0.0], [2.25, 7.905, 0.0], [-4.501, 4.744, 2.25], [-2.25, 9.598, 2.25], [-4.501, 11.068, 2.25], [2.25, 3.273, 2.25], [0.0, 4.744, 2.25], [-2.25, 3.273, 2.25], [-4.501, 6.213, 4.5], [-2.25, 7.905, 4.5], [-4.501, 12.537, 4.5], [-6.751, 7.905, 4.5], [0.0, 6.213, 4.5], [2.25, 7.905, 4.5], [-4.428, 4.706, 6.664], [-2.22, 9.612, 6.775], [-4.575, 10.861, 6.576], [2.187, 3.038, 6.995], [0.04, 4.711, 6.729], [-2.174, 3.27, 6.748], [-4.406, 6.417, 8.626], [-0.237, 6.343, 8.793], [-6.841, 7.52, 8.939], [-8.999, 6.071, 8.702], [2.202, 7.785, 8.925], [-2.285, 8.291, 9.297], [3.106, 4.314, 10.504], [-4.534, 5.38, 11.084], [-0.709, 4.92, 11.174], [-5.463, 7.974, 11.44], [-1.638, 2.296, 11.445], [-1.417, 9.506, 11.91], [1.668, 4.759, 12.801], [-2.895, 5.652, 13.173], [-1.505, 1.652, 13.523], [0.07, 8.993, 13.688], [-5.141, 8.266, 13.606], [3.48, 4.921, 13.685], [-2.21, 7.227, 13.734], [-2.613, 10.053, 13.817], [1.042, 3.232, 13.772], [0.604, 6.071, 13.759], [-7.592, 6.643, 13.881], [-4.621, 5.484, 13.994], [-1.88, 4.38, 13.976], [0.217, 1.588, 14.539], [-3.817, 11.25, 14.606], [-0.363, 7.349, 14.835], [2.414, 6.453, 14.812], [-2.788, 2.706, 14.846], [-6.038, 9.552, 14.907], [-3.6, 8.464, 14.926], [-5.724, 6.888, 15.004], [-5.323, 3.977, 15.074], [-0.129, 4.579, 15.123], [-0.356, 0.17, 16.059], [-6.674, 5.373, 16.199], [1.84, 4.751, 16.183], [-7.079, 8.206, 16.233], [-1.702, 8.588, 16.123], [-0.856, 2.837, 16.116], [-4.359, 10.024, 16.242], [1.337, 7.525, 16.333], [-4.0, 6.951, 16.357], [-3.491, 4.109, 16.262], [-1.214, 6.002, 16.258], [-2.441, 10.059, 17.413], [-7.832, 6.622, 17.526], [-1.313, 1.291, 17.562], [0.001, 9.014, 17.36], [-5.225, 8.348, 17.174], [0.786, 3.323, 17.361], [-1.674, 4.331, 17.375], [-4.82, 5.281, 17.359], [3.568, 5.05, 17.536], [0.492, 5.846, 17.412], [-2.291, 7.188, 17.643], [-3.584, 8.682, 18.632], [-3.631, 11.286, 18.831], [2.185, 6.189, 18.825], [-0.363, 7.382, 18.735], [-5.862, 6.822, 18.682], [0.36, 1.802, 18.876], [-2.587, 2.736, 18.563], [-5.41, 3.91, 18.899], [-6.356, 9.697, 18.568], [-0.139, 4.481, 18.947], [-3.071, 5.437, 18.638], [-6.496, 5.22, 20.274], [-6.905, 8.284, 20.082], [-1.078, 2.912, 20.133], [-3.495, 3.891, 20.088], [-4.782, 9.88, 20.022], [1.713, 4.495, 20.133], [-1.407, 5.969, 19.93], [-3.847, 6.987, 19.82], [4.09, 6.375, 19.772], [1.301, 7.694, 20.099], [-1.8, 8.557, 19.912], [-2.898, 9.981, 21.27], [-7.692, 6.608, 21.314], [-1.433, 1.212, 21.305], [-0.117, 8.82, 21.27], [-5.08, 8.128, 21.159], [0.755, 3.104, 21.403], [-1.888, 4.432, 21.378], [-4.649, 5.427, 21.03], [3.366, 5.052, 21.307], [0.411, 6.023, 21.137], [-2.401, 7.162, 21.393], [-5.795, 6.633, 22.545], [-6.18, 9.575, 22.388], [-0.172, 4.634, 22.712], [-3.33, 5.614, 22.628], [-4.081, 11.396, 22.721], [1.961, 6.207, 22.65], [-0.566, 7.213, 22.714], [-3.678, 8.381, 22.688], [0.172, 1.468, 22.772], [-2.651, 2.674, 22.386], [-5.55, 4.004, 22.531]]}, "structure_relaxed_in_r2scan": {"lattice_angstrom": [[4.501, 6.324, 0.0], [-9.002, 6.324, 0.0], [3.224, 2.372, 39.847]], "species": ["N", "N", "N", "N", "N", "N", "N", "N", "N", "N", "N", "Mo", "Mo", "Mo", "Mo", "Mo", "Mo", "Mo", "Mo", "Mo", "N", "N", "N", "N", "N", "N", "N", "N", "N", "N", "N", "Mo", "Mo", "Cd", "Cd", "Se", "Se", "Te", "Te", "Te", "Cd", "Cd", "Cd", "Se", "Cd", "Se", "Cd", "Se", "Cd", "Cd", "Te", "Cd", "Te", "Cd", "Te", "Se", "Cd", "Se", "Cd", "Se", "Cd", "Cd", "Te", "Cd", "Te", "Cd", "Te", "Se", "Cd", "Se", "Cd", "Se", "Cd", "Cd", "Te", "Cd", "Te", "Cd", "Te", "Se", "Cd", "Se", "Cd", "Se", "Cd", "Cd", "Cd", "Se", "Cd", "Te", "Te", "Te", "Se", "Te", "Cd", "Cd", "Cd", "Mo", "Mo", "N", "N", "N", "N", "N", "N", "N", "N", "N", "N", "N", "Mo", "Mo", "Mo", "Mo", "Mo", "Mo", "Mo", "Mo", "Mo", "Mo", "N", "N", "N", "N", "N", "N", "N", "N", "N", "N", "N", "Mo", "Mo", "Mo", "Mo", "Mo", "Mo", "Mo", "Mo", "Mo", "Mo", "Mo", "N", "N", "N", "N", "N", "N", "N", "N", "N", "N", "N", "Mo", "Mo", "Mo", "Mo", "Mo", "Mo", "Mo", "Mo", "Mo", "Mo", "Mo", "N", "N", "N", "N", "N", "N", "N", "N", "N", "N", "N", "Mo", "Mo", "Mo", "Mo", "Mo", "Mo", "Mo", "Mo", "Mo", "Mo", "Mo"], "cartesian_positions_angstrom": [[3.466, 5.635, -16.215], [0.806, 3.814, -16.037], [-2.723, 10.754, -15.808], [-7.707, 7.437, -16.101], [-2.481, 7.896, -16.177], [0.384, 6.822, -16.123], [-2.067, 5.248, -15.975], [-5.265, 8.964, -15.816], [-4.66, 3.373, -15.91], [-4.951, 6.24, -15.971], [-1.448, 2.103, -16.07], [-2.751, 3.387, -14.753], [-3.333, 9.137, -14.65], [2.55, 4.284, -14.9], [2.179, 6.81, -14.944], [0.461, 2.293, -14.629], [-5.456, 4.852, -14.329], [-3.09, 6.606, -14.604], [-5.598, 7.399, -14.325], [-0.932, 8.108, -14.646], [-4.591, 10.676, -13.832], [-0.928, 3.667, -13.788], [-3.764, 4.802, -13.666], [1.069, 8.283, -13.867], [-4.099, 7.856, -13.176], [-0.557, 0.873, -13.659], [1.426, 5.414, -13.686], [-7.054, 8.922, -13.586], [-1.414, 6.615, -13.39], [-1.741, 9.499, -13.404], [-6.668, 6.05, -13.293], [-4.038, 12.137, -13.02], [-0.302, 5.189, -13.034], [-2.885, 8.842, -11.531], [2.244, 3.372, -11.393], [-4.495, 11.0, -10.781], [-0.097, 4.422, -10.693], [-2.241, 1.793, -9.332], [-2.106, 7.85, -9.053], [-6.712, 7.849, -9.132], [0.319, 6.256, -8.809], [-0.147, 0.106, -8.712], [-4.421, 6.529, -8.356], [-4.463, 4.612, -6.638], [-2.284, 9.593, -6.796], [-4.525, 11.037, -6.697], [2.233, 3.209, -6.822], [0.018, 4.693, -6.681], [-2.164, 3.098, -6.891], [-4.501, 6.213, -4.5], [-2.25, 7.905, -4.5], [-4.501, 12.537, -4.5], [-6.751, 7.905, -4.5], [0.0, 6.213, -4.5], [2.25, 7.905, -4.5], [-4.501, 4.744, -2.25], [-2.25, 9.598, -2.25], [-4.501, 11.068, -2.25], [2.25, 3.273, -2.25], [0.0, 4.744, -2.25], [-2.25, 3.273, -2.25], [-4.501, 6.213, 0.0], [-2.25, 7.905, 0.0], [-4.501, 12.537, 0.0], [-6.751, 7.905, 0.0], [0.0, 6.213, 0.0], [2.25, 7.905, 0.0], [-4.501, 4.744, 2.25], [-2.25, 9.598, 2.25], [-4.501, 11.068, 2.25], [2.25, 3.273, 2.25], [0.0, 4.744, 2.25], [-2.25, 3.273, 2.25], [-4.501, 6.213, 4.5], [-2.25, 7.905, 4.5], [-4.501, 12.537, 4.5], [-6.751, 7.905, 4.5], [0.0, 6.213, 4.5], [2.25, 7.905, 4.5], [-4.456, 4.706, 6.654], [-2.25, 9.611, 6.794], [-4.598, 10.867, 6.573], [2.171, 3.043, 7.017], [0.035, 4.714, 6.707], [-2.193, 3.31, 6.721], [-4.38, 6.376, 8.658], [-0.249, 6.338, 8.785], [-6.845, 7.465, 8.896], [-9.038, 6.05, 8.731], [2.182, 7.798, 8.847], [-2.304, 8.284, 9.294], [2.99, 4.304, 10.469], [-4.59, 5.335, 11.092], [-0.767, 4.928, 11.154], [-5.633, 7.893, 11.431], [-1.719, 2.301, 11.38], [-1.52, 9.54, 11.972], [1.592, 4.776, 12.795], [-2.959, 5.646, 13.214], [-1.58, 1.598, 13.4], [0.057, 9.01, 13.637], [-5.227, 8.252, 13.554], [3.372, 4.864, 13.666], [-2.275, 7.231, 13.731], [-2.675, 10.069, 13.877], [0.995, 3.183, 13.71], [0.555, 6.095, 13.713], [-7.674, 6.646, 13.87], [-4.646, 5.478, 14.065], [-1.91, 4.403, 14.007], [0.094, 1.518, 14.473], [-4.013, 11.197, 14.614], [-0.375, 7.39, 14.806], [2.353, 6.485, 14.815], [-2.811, 2.666, 14.78], [-6.23, 9.47, 14.856], [-3.69, 8.472, 14.881], [-5.808, 6.904, 15.001], [-5.37, 3.944, 15.095], [-0.109, 4.534, 15.089], [-0.303, 0.092, 16.042], [-6.586, 5.363, 16.272], [1.839, 4.767, 16.228], [-7.141, 8.188, 16.271], [-1.696, 8.518, 16.179], [-0.84, 2.8, 16.097], [-4.19, 9.973, 16.298], [1.301, 7.517, 16.302], [-4.031, 6.964, 16.376], [-3.507, 4.027, 16.246], [-1.217, 5.956, 16.233], [-2.417, 10.03, 17.43], [-7.824, 6.591, 17.522], [-1.31, 1.235, 17.537], [-0.016, 9.006, 17.396], [-5.256, 8.38, 17.086], [0.761, 3.326, 17.322], [-1.663, 4.276, 17.356], [-4.814, 5.227, 17.366], [3.586, 5.033, 17.538], [0.441, 5.808, 17.396], [-2.302, 7.114, 17.608], [-3.526, 8.596, 18.673], [-3.635, 11.259, 18.847], [2.207, 6.146, 18.771], [-0.318, 7.333, 18.779], [-5.846, 6.755, 18.764], [0.363, 1.767, 18.808], [-2.549, 2.682, 18.615], [-5.338, 3.886, 18.952], [-6.304, 9.672, 18.588], [-0.097, 4.434, 18.929], [-3.0, 5.381, 18.676], [-6.532, 5.244, 20.368], [-6.843, 8.278, 20.076], [-1.014, 2.863, 20.126], [-3.426, 3.832, 20.148], [-4.747, 9.78, 20.046], [1.828, 4.46, 20.152], [-1.375, 5.926, 19.902], [-3.831, 6.915, 19.836], [4.107, 6.387, 19.758], [1.361, 7.643, 20.135], [-1.739, 8.476, 19.831], [-2.836, 9.868, 21.21], [-7.779, 6.652, 21.146], [-1.372, 1.19, 21.354], [-0.039, 8.786, 21.307], [-5.084, 8.042, 21.212], [0.84, 3.086, 21.373], [-1.799, 4.336, 21.391], [-4.623, 5.348, 21.192], [3.538, 4.98, 21.322], [0.511, 5.945, 21.203], [-2.288, 7.202, 21.324], [-5.6, 6.521, 22.735], [-6.142, 9.566, 22.364], [-0.063, 4.579, 22.769], [-3.067, 5.754, 22.588], [-3.629, 11.347, 22.586], [2.085, 6.199, 22.666], [-0.408, 7.119, 22.701], [-3.562, 8.265, 22.719], [0.338, 1.425, 22.8], [-2.618, 2.589, 22.412], [-5.66, 3.947, 22.466]]}}, {"contact_face": "(100)", "contact_strains_percent": [3.4, -1.9], "area_angstrom2": 56.9, "formula": "Cd21Mo39N42Se12Te10", "electron_barrier_eV": 0.05, "hole_barrier_eV": 1.05, "interface_energy_J_per_m2": 1.17, "rough_electron_barriers_at_the_semiconductors_upper_and_lower_faces_from_the_field_in_its_middle_eV": [-0.11, 0.21], "k_mesh": [4, 4, 1], "largest_force_eV_per_angstrom": 0.222, "relaxation_settled": true, "thickest_mixed_layer_angstrom": 0.0, "contact_atoms": 81, "contact_atoms_over_3.6_angstrom_from_the_semiconductors": 62, "structure_from_the_learned_potential": {"lattice_angstrom": [[0.0, 6.324, 0.0], [-9.002, 0.0, 0.0], [-4.477, 1.831, 39.567]], "species": ["N", "Mo", "N", "N", "N", "N", "N", "Mo", "Mo", "Mo", "Mo", "Mo", "N", "Mo", "N", "Mo", "Mo", "N", "N", "N", "Mo", "Cd", "Se", "Se", "Te", "Te", "Cd", "Cd", "Se", "Cd", "Se", "Cd", "Cd", "Te", "Cd", "Te", "Se", "Cd", "Se", "Cd", "Cd", "Te", "Cd", "Te", "Se", "Cd", "Se", "Cd", "Cd", "Te", "Cd", "Te", "Se", "Cd", "Se", "Cd", "Te", "Cd", "Cd", "Te", "Cd", "Se", "Cd", "Se", "N", "Mo", "N", "N", "Mo", "N", "Mo", "N", "N", "N", "Mo", "Mo", "Mo", "Mo", "Mo", "N", "N", "Mo", "Mo", "Mo", "N", "N", "N", "N", "Mo", "Mo", "Mo", "Mo", "Mo", "Mo", "N", "N", "N", "N", "N", "N", "Mo", "Mo", "Mo", "Mo", "Mo", "Mo", "N", "N", "N", "N", "N", "N", "Mo", "Mo", "Mo", "Mo", "Mo", "Mo", "N", "N", "N", "N", "N", "N"], "cartesian_positions_angstrom": [[-6.773, 2.307, -15.01], [-2.263, 3.917, -14.899], [-0.802, 5.697, -14.901], [-6.769, 5.742, -14.96], [-3.728, 5.708, -14.906], [-3.847, 2.584, -14.69], [-0.686, 2.58, -14.686], [-8.054, 3.965, -14.949], [-8.377, 0.899, -14.593], [-2.269, 1.068, -14.65], [-5.165, 0.907, -14.6], [-5.492, 3.964, -14.948], [-6.769, 3.863, -13.113], [-3.685, 6.017, -12.866], [-2.266, 4.492, -12.961], [-0.857, 6.017, -12.859], [-6.756, 5.897, -12.895], [-2.264, 1.085, -12.558], [-8.176, 1.095, -12.529], [-5.346, 1.1, -12.53], [-6.764, 2.318, -11.944], [-2.269, 3.005, -11.306], [-8.794, 4.532, -10.976], [-4.738, 4.539, -10.976], [-6.755, 1.626, -9.232], [-2.251, 1.512, -8.945], [-8.955, 6.176, -8.909], [-4.548, 6.181, -8.909], [-4.524, 4.704, -6.705], [-6.757, 3.218, -6.815], [0.012, 4.702, -6.704], [-2.257, 3.264, -6.743], [-4.501, 6.213, -4.5], [-6.751, 1.58, -4.5], [0.0, 6.213, -4.5], [-2.25, 1.58, -4.5], [-4.501, 4.744, -2.25], [-6.751, 3.273, -2.25], [0.0, 4.744, -2.25], [-2.25, 3.273, -2.25], [-4.501, 6.213, 0.0], [-6.751, 1.58, 0.0], [0.0, 6.213, 0.0], [-2.25, 1.58, 0.0], [-4.501, 4.744, 2.25], [-6.751, 3.273, 2.25], [0.0, 4.744, 2.25], [-2.25, 3.273, 2.25], [-4.501, 6.213, 4.5], [-6.751, 1.58, 4.5], [0.0, 6.213, 4.5], [-2.25, 1.58, 4.5], [-4.541, 4.773, 6.801], [-6.75, 3.225, 6.789], [0.036, 4.77, 6.799], [-2.252, 3.412, 6.601], [-2.255, 1.567, 8.708], [-9.018, 6.238, 9.086], [-4.492, 6.233, 9.095], [-6.753, 1.553, 9.118], [-2.24, 3.444, 10.8], [-8.969, 4.691, 11.34], [-6.752, 3.27, 11.307], [-4.525, 4.674, 11.341], [-2.232, 1.552, 11.952], [-2.243, 1.468, 13.609], [-6.757, 2.866, 13.867], [-6.75, 5.943, 13.766], [-8.491, 4.767, 14.033], [-0.805, 6.268, 13.983], [-5.002, 4.761, 14.033], [-3.897, 2.802, 14.131], [-0.606, 2.803, 14.134], [-3.696, 6.266, 13.984], [-8.116, 1.326, 14.235], [-5.396, 1.327, 14.236], [-6.745, 5.634, 15.843], [-6.753, 2.802, 16.1], [-0.928, 5.822, 15.953], [-5.186, 4.306, 16.14], [-8.313, 4.309, 16.134], [-3.564, 5.816, 15.947], [-0.682, 2.673, 16.197], [-3.817, 2.672, 16.193], [-2.249, 4.201, 16.298], [-2.248, 1.184, 16.102], [-5.227, 0.899, 16.15], [-8.264, 0.9, 16.15], [-8.365, 4.69, 18.459], [-5.132, 4.691, 18.459], [-2.247, 4.593, 18.409], [-8.099, 1.483, 18.072], [-5.396, 1.484, 18.07], [-2.249, 1.643, 18.08], [-0.657, 2.949, 18.454], [-6.751, 3.088, 18.362], [-3.844, 2.95, 18.452], [-0.815, 6.228, 18.173], [-6.752, 6.057, 18.124], [-3.685, 6.226, 18.172], [-6.754, 2.754, 20.604], [-3.864, 2.616, 20.633], [-0.625, 2.621, 20.636], [-6.744, 5.72, 20.214], [-3.631, 5.879, 20.256], [-0.865, 5.877, 20.255], [-8.173, 1.102, 20.317], [-5.336, 1.107, 20.317], [-2.247, 1.253, 20.318], [-8.34, 4.363, 20.556], [-5.163, 4.356, 20.556], [-2.255, 4.235, 20.497], [-5.385, 1.472, 22.433], [-2.242, 1.625, 22.407], [-8.11, 1.467, 22.436], [-5.139, 4.73, 22.811], [-2.251, 4.621, 22.63], [-8.346, 4.742, 22.814], [-6.742, 6.078, 22.473], [-3.719, 6.27, 22.498], [-0.777, 6.267, 22.498], [-6.749, 3.13, 22.677], [-3.843, 2.986, 22.715], [-0.647, 2.993, 22.715]]}, "structure_relaxed_in_r2scan": {"lattice_angstrom": [[0.0, 6.324, 0.0], [-9.002, 0.0, 0.0], [-4.495, 1.84, 39.611]], "species": ["N", "Mo", "N", "N", "N", "N", "N", "Mo", "Mo", "Mo", "Mo", "Mo", "N", "Mo", "N", "Mo", "Mo", "N", "N", "N", "Mo", "Cd", "Se", "Se", "Te", "Te", "Cd", "Cd", "Se", "Cd", "Se", "Cd", "Cd", "Te", "Cd", "Te", "Se", "Cd", "Se", "Cd", "Cd", "Te", "Cd", "Te", "Se", "Cd", "Se", "Cd", "Cd", "Te", "Cd", "Te", "Se", "Cd", "Se", "Cd", "Te", "Cd", "Cd", "Te", "Cd", "Se", "Cd", "Se", "N", "Mo", "N", "N", "Mo", "N", "Mo", "N", "N", "N", "Mo", "Mo", "Mo", "Mo", "Mo", "N", "N", "Mo", "Mo", "Mo", "N", "N", "N", "N", "Mo", "Mo", "Mo", "Mo", "Mo", "Mo", "N", "N", "N", "N", "N", "N", "Mo", "Mo", "Mo", "Mo", "Mo", "Mo", "N", "N", "N", "N", "N", "N", "Mo", "Mo", "Mo", "Mo", "Mo", "Mo", "N", "N", "N", "N", "N", "N"], "cartesian_positions_angstrom": [[-6.754, 2.304, -14.996], [-2.249, 3.965, -14.948], [-0.812, 5.756, -14.986], [-6.747, 5.746, -15.026], [-3.692, 5.763, -14.987], [-3.841, 2.577, -14.709], [-0.655, 2.574, -14.708], [-8.046, 3.949, -15.016], [-8.357, 0.851, -14.59], [-2.252, 1.02, -14.593], [-5.147, 0.864, -14.592], [-5.463, 3.948, -15.016], [-6.752, 3.906, -13.118], [-3.685, 6.053, -12.883], [-2.253, 4.54, -13.008], [-0.822, 6.051, -12.88], [-6.744, 5.946, -12.961], [-2.251, 1.046, -12.446], [-8.162, 1.136, -12.507], [-5.334, 1.142, -12.506], [-6.752, 2.375, -11.981], [-2.254, 3.038, -11.312], [-8.81, 4.472, -10.949], [-4.708, 4.483, -10.95], [-6.756, 1.632, -9.218], [-2.255, 1.494, -8.923], [-8.958, 6.174, -8.921], [-4.552, 6.176, -8.915], [-4.521, 4.701, -6.688], [-6.754, 3.234, -6.82], [0.016, 4.703, -6.689], [-2.252, 3.266, -6.765], [-4.501, 6.213, -4.5], [-6.751, 1.58, -4.5], [0.0, 6.213, -4.5], [-2.25, 1.58, -4.5], [-4.501, 4.744, -2.25], [-6.751, 3.273, -2.25], [0.0, 4.744, -2.25], [-2.25, 3.273, -2.25], [-4.501, 6.213, 0.0], [-6.751, 1.58, 0.0], [0.0, 6.213, 0.0], [-2.25, 1.58, 0.0], [-4.501, 4.744, 2.25], [-6.751, 3.273, 2.25], [0.0, 4.744, 2.25], [-2.25, 3.273, 2.25], [-4.501, 6.213, 4.5], [-6.751, 1.58, 4.5], [0.0, 6.213, 4.5], [-2.25, 1.58, 4.5], [-4.549, 4.765, 6.792], [-6.754, 3.216, 6.806], [0.044, 4.767, 6.794], [-2.252, 3.425, 6.599], [-2.256, 1.562, 8.687], [-9.028, 6.233, 9.089], [-4.483, 6.228, 9.086], [-6.754, 1.543, 9.142], [-2.248, 3.425, 10.819], [-8.978, 4.696, 11.345], [-6.75, 3.328, 11.298], [-4.52, 4.693, 11.343], [-2.216, 1.505, 11.894], [-2.223, 1.429, 13.554], [-6.751, 2.994, 13.908], [-6.741, 6.002, 13.824], [-8.515, 4.735, 14.057], [-0.839, 6.253, 13.953], [-4.978, 4.731, 14.052], [-3.892, 2.836, 14.15], [-0.606, 2.844, 14.156], [-3.659, 6.257, 13.955], [-8.102, 1.416, 14.274], [-5.404, 1.413, 14.273], [-6.745, 5.651, 15.878], [-6.748, 3.003, 16.07], [-0.917, 5.809, 15.863], [-5.138, 4.381, 16.225], [-8.355, 4.382, 16.226], [-3.576, 5.813, 15.859], [-0.791, 2.692, 16.25], [-3.704, 2.689, 16.244], [-2.251, 4.303, 16.372], [-2.244, 1.175, 16.072], [-5.108, 0.903, 16.147], [-8.392, 0.904, 16.148], [-8.368, 4.7, 18.484], [-5.125, 4.696, 18.481], [-2.253, 4.624, 18.49], [-8.104, 1.536, 18.022], [-5.394, 1.538, 18.021], [-2.247, 1.612, 18.075], [-0.666, 2.959, 18.465], [-6.75, 3.087, 18.364], [-3.828, 2.954, 18.466], [-0.826, 6.179, 18.169], [-6.747, 6.114, 18.135], [-3.672, 6.182, 18.168], [-6.753, 2.761, 20.618], [-3.864, 2.606, 20.659], [-0.626, 2.612, 20.658], [-6.746, 5.726, 20.207], [-3.648, 5.887, 20.253], [-0.852, 5.883, 20.253], [-8.152, 1.145, 20.28], [-5.347, 1.147, 20.28], [-2.244, 1.264, 20.299], [-8.341, 4.356, 20.58], [-5.153, 4.351, 20.578], [-2.251, 4.289, 20.559], [-5.38, 1.479, 22.408], [-2.243, 1.635, 22.399], [-8.12, 1.476, 22.409], [-5.154, 4.762, 22.834], [-2.254, 4.609, 22.685], [-8.333, 4.769, 22.835], [-6.744, 6.075, 22.418], [-3.685, 6.231, 22.487], [-0.811, 6.228, 22.486], [-6.75, 3.066, 22.71], [-3.856, 2.989, 22.727], [-0.636, 2.996, 22.724]]}}], "notes_on_the_results": {"notes": ["at this strain the contact's ideal crystal is unstable, and distorts in the cell as it does in the bulk; the interface energy is rough, since a thin film needn't distort just as that bulk does, and each 0.03 eV an atom between them is worth about 0.3 J/m², or 45% of the interface energy", "at electron barriers under 0.14 eV the Fermi level is inside r²SCAN's own conduction band, whose electrons may hold the barrier up", "the search could add or remove atoms at the chemical potentials given, as if from a reservoir, and the interface energy includes what that gained; had the two crystals been their only source, with pure elements left over or the alloy's proportions shifted, the same cells would give 0.85 J/m², or less if those elements reacted in turn", "the learned potential has this contact's own cell up to 44% from r²SCAN's, so its choice of cells is less sure"]}, "run_times": ["structure search with the learned potential PET-MAD, 5 runs (114 to 189 atoms): 598 to 1,151 s each on 16 vCPUs (AMD EPYC, Intel Xeon).", "r²SCAN relaxation in our DFT code, 3 runs (124 to 189 atoms): 389 to 2,264 s each on 16 vCPUs (AMD EPYC, Intel Xeon).", "r²SCAN single point in our DFT code (189 atoms): 2,082 s on 16 vCPUs (AMD EPYC).", "r²SCAN single point in our DFT code, 2 runs (124 to 186 atoms): 287 to 356 s each on 16 vCPUs (Intel Xeon).", "r²SCAN single points of the bulk references in our DFT code (2 atoms): 6 s on 16 vCPUs (AMD EPYC).", "relaxation of the strained bulk contact with the learned potential PET-MAD, 3 runs (2 atoms): 16 to 22 s each on 4 vCPUs (AMD EPYC).", "relaxations of a shaken bulk supercell with the learned potential PET-MAD, 3 runs (48 to 88 atoms): 83 to 142 s each on 16 vCPUs (Intel Xeon).", "r²SCAN relaxation of a bulk supercell of the contact in our DFT code, 4 runs (48 to 88 atoms): 33 to 811 s each on 16 vCPUs (AMD EPYC, Intel Xeon).", "r²SCAN single point of a bulk supercell of the contact in our DFT code, 6 runs (48 to 88 atoms): 34 to 315 s each on 16 vCPUs (AMD EPYC, Intel Xeon)."]}